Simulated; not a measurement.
{"formula": "Zn4MnS5", "space_group": "Cm", "property": "magnetic ordering temperature, exchange couplings and magnons", "method": {"name": "r²SCAN linear response, with a classical Monte Carlo", "program": "The DFT code and UppASD 6.0.2", "known_error": "On insulators it came within a fifth of the measured ordering temperature for 10 of 16 in our first test, but within a quarter for only 3 of 11 in a second, where it gave 0.5 to 5 times the measured one."}, "notes": ["These values belong to the calculated collinear order, which may well not be the real one, and another order would have others.", "The spins are turned slightly, with all the electrons free to relax, and the energy is mapped on E = −Σ J e·e over pairs of unit vectors, so a positive J favours parallel spins.", "The response is on a k-mesh of 24 points, with 412 empty bands and a smearing of 0.05 eV.", "The model leaves out anisotropy, which can hold a collinear order against a small gain.", "The Curie–Weiss temperature is much rougher than an ordering temperature, and can have the wrong sign where couplings compete.", "A coupling's neighbours are the number of such pairs that an atom of its first site has, on average.", "With the same couplings, quantum spins S would have mean-field and Curie–Weiss temperatures (S + 1)/S times as large as these classical ones.", "For Cr, Mn, Fe and Ni, r²SCAN's couplings are about 1.1 to 1.7 times too strong (judging by Alaei et al., arXiv:2504.15764). Classical spins order too low, which partly hides that in the temperature.", "An element's sites are numbered as they come in the structure.", "The remaining notes are on the crystal's structure and ground state.", "r²SCAN can choose the wrong magnetic order, or give one to a crystal that really has none."], "caution": "Some of these results are doubtful; see the notes after them.", "values": {"neel_temperature_K": null, "mean_field_temperature_K": null, "curie_weiss_temperature_K": -475, "model_keeps_the_order": false, "magnon_bandwidth_meV": null, "mean_spins_with_what_they_induce_μB": {"Mn1": 4.88, "Mn2": 4.89}, "chief_couplings": [{"pair": "Mn1–Mn1", "distance_Å": 3.82, "neighbours": 2, "spins": "opposed", "J_meV": -30.5}, {"pair": "Mn2–Mn2", "distance_Å": 3.82, "neighbours": 2, "spins": "opposed", "J_meV": -29.8}, {"pair": "Mn1–Mn2", "distance_Å": 3.91, "neighbours": 2, "spins": "half opposed", "J_meV": -27.9}, {"pair": "Mn1–Mn2", "distance_Å": 7.4, "neighbours": 2, "spins": "half opposed", "J_meV": -0.8}]}, "structure": {"cell": {"a": 33.246, "b": 3.819, "c": 6.291, "beta": 89.92}, "sites": [["Zn", "2a", 0, 0, 0], ["Zn", "2a", 0.0651, 0, 0.5], ["Zn", "2a", 0.1962, 0, -0.0018], ["Zn", "2a", 0.2638, 0, 0.4979], ["Zn", "2a", 0.466, 0, 0.4991], ["Zn", "2a", 0.5981, 0, -0.0008], ["Zn", "2a", 0.6644, 0, 0.4994], ["Zn", "2a", 0.865, 0, 0.4975], ["Mn", "2a", 0.3995, 0, 0.9984], ["Mn", "2a", 0.7969, 0, 0.9974], ["S", "2a", 0.0658, 0, 0.1271], ["S", "2a", 0.1975, 0, 0.6257], ["S", "2a", 0.2619, 0, 0.127], ["S", "2a", 0.3989, 0, 0.6158], ["S", "2a", 0.4676, 0, 0.1274], ["S", "2a", 0.5981, 0, 0.6263], ["S", "2a", 0.6639, 0, 0.1264], ["S", "2a", 0.798, 0, 0.615], ["S", "2a", 0.8646, 0, 0.1271], ["S", "2a", 0.9988, 0, 0.6271]], "relaxed_in": "r²SCAN", "starting_structure": "a calculated one from the Materials Project"}, "ground_state": {"method": "r²SCAN", "program": "dft", "energy_above_hull_meV_per_atom": 10, "magnetic_order": "antiferromagnetic"}, "notes_on_the_results": {"notes": ["In this calculation it is an insulator.", "All of one atom's couplings add up to: Mn1 +64.5, Mn2 +62.7 meV. In such a sum each counts as positive where it favours this order. The model fades them out between 7 and 14 Å, and each sum is of the faded ones, though the chief couplings are given whole. Pairs that the crystal's symmetry relates have different couplings in this order, which no Heisenberg model on a rigid lattice would give. One cause may be that the order strains the cell, so that the pairs' lengths differ from those listed by up to 0.02 Å. The couplings are therefore averaged, and then add up to: Mn1 +62.1, Mn2 +60.3 meV. In the model, parallel spins lie 92 meV per spin above this order, with the structure held.", "Cooled in UppASD, the model ends in a spiral or canted state, 3.7 meV per spin below this order. That gain is 10.8% of the cooled state's energy. In that state the Mn1–Mn2 pairs at 3.91 Å that are parallel in this order have a mean cosine of −0.24, and the Mn1–Mn2 pairs at 3.91 Å that are opposed in this order have a mean cosine of −0.24. That is for the averaged couplings. With those that were calculated, a small turn lowers this order's energy.", "In a classical Monte Carlo (UppASD) the cooled state orders at 43 K, against 265 K in mean field. Since that state isn't the collinear order that was calculated, neither of its temperatures is given as a value. Couplings from small turns may not hold so far from the calculated order, so they suggest only that turning some spins would lower it. Its couplings of over a twentieth of the strongest join the spins only into chains. The Monte Carlo's figure then rests on what little holds the order together, and on the shape of the sample that was simulated, so it isn't given as a value. Whether and where the real crystal orders would also depend on quantum fluctuations and on the anisotropy, which is left out.", "The remaining notes are on the crystal's structure and ground state.", "In its magnetic order, a distortion shifts atoms by up to 0.02 Å, which is averaged out in the structure that is given.", "Without a U, the gap in r²SCAN of a compound with moments on an open d shell can be several times too narrow."]}, "run_times": {"this_property": ["r²SCAN single point (40 atoms, 24 k-points, spin-polarised, light settings): 22 s on 16 vCPUs (Intel Xeon).", "r²SCAN single point with exchange couplings (40 atoms, 24 k-points, spin-polarised): 13 min on 32 vCPUs (Intel Xeon).", "UppASD, classical Heisenberg Monte Carlo temperature scan with the model's ground state (4 spins and 106 couplings per cell, supercells of some thousands of spins): 44 s on 16 vCPUs (AMD EPYC).", "Together these used 7.2 vCPU-hours."]}}